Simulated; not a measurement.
{"conductor": "MoSi2 (C11b)", "boundary": "(112)[1-10] symmetric tilt boundary", "disorientation_deg": 60, "guest": "F as an interstitial", "series": ["The resistance that guests add to the (112)[1-10] symmetric tilt boundary of MoSi2 (C11b)", "The resistance that F adds to conductors' grain boundaries"], "method": "Landauer transmission at zero bias between two semi-infinite perfect crystals, from plane-wave PAW DFT in our DFT code, in r²SCAN, PBEsol and LAK (the meta-GGA of Lebeda, Aschebrock and Kümmel), all on one structure. The junction's potential comes from a slab of 429 atoms, with about 25 Å or more of each crystal, k-points that span 38 Å or more, a Gaussian smearing of 0.1 eV and no search for lower electronic states. Each crystal's potential comes from a bulk run of its own. The plane waves fade out smoothly around 570 eV in r²SCAN, 510 eV in PBEsol and 570 eV in LAK. The conductance per area, G, is averaged over the electrons' energies at 300 K, with the atoms at rest, and is summed over 800 inequivalent k-points in r²SCAN, which the program refined. With G₁ and G₂ the perfect crystals' ballistic conductances, the specific resistance is 1/G − (1/G₁ + 1/G₂)/2, a formula that takes the arriving electrons' directions to be randomised. 1 fΩ m² is 10⁻¹⁵ Ω m². Those sizes and methods are of the cell with 1.22 guests per nm². The clean boundary has the same cutoffs, in its own repeat.", "structure_found_by": "The clean boundary is flat, ordered and at 0 K. 1,605 trials on interatomic potentials, ranked by the learned potential PET-MAD, proposed its forms, at the crystal's own composition. r²SCAN relaxed the best in a periodic bicrystal, whose boundaries are about 14 Å apart, and this is the lowest that ended soundly, or the simplest that ties with it. It was then set between two perfect crystals at r²SCAN's lattice, which were held at the offset of that bicrystal's grains, and r²SCAN relaxed the 21 Å between them again, in a slab with about 7 Å or more of each. At 1.22 guests per nm², a learned potential proposed the guest's sites, r²SCAN relaxed 8 of them, and the lowest sound one was taken. Every cell was relaxed as a bicrystal with guests at one of its two boundaries, whose grains could part and slide, and then between perfect crystals as the clean one was. The guests are an ordered array, and not a random one. The dilute guest had no moment over 0.1 μB, so no cell has spin.", "tests": "On 15 ordered grain boundaries in 11 conductors, 25 Å of each crystal in the slab changed the resistance by at most 0.5%. Relaxing a region about 10 Å thicker around each of those boundaries changed its resistance by at most 2%. As a second code, SIESTA with TBtrans repeated 200 of our smaller ordered boundaries in PBEsol, on the same structures and by the same formula. Of those, 95 had a guest, and 183 were drawn at random. It gave no result on 2 more. Our DFT code's whole resistance differed from SIESTA's by a median 1.3%, and by at most 20%. In seven null tests, in which the guest was the host's own atom in a shaken supercell, the resistance came within 1.5% of the clean boundary's, and our margin for a real change is twice that. Without the refined run, what the guests add in the main method moved by a median 0.2% of the clean boundary's resistance, and by at most 3%, in 51 cells of 19 cases. A null test at copper's coherent twin was then 3.6% off, so without that run the margin is 7% at a boundary that reflects under a tenth. None of those 51 cells was of this crystal.", "lab_check": "We found no usable measurement of what a known amount of an impurity adds to a boundary's resistance. On elemental metals' clean boundaries this method missed its lab check, as in earlier studies, since real polycrystals resisted up to several times as much.", "the_dilute_site": {"about": "In r²SCAN, PBEsol and RPBE, on r²SCAN's structures, scaled to each method's lattice, at a fixed length and at 0 K. A negative energy favours the boundary over the guest's lowest such site in the bulk. That form was also relaxed in a larger cell, of 432 sites, and these energies count from there. In 20 tests, twice the area moved such an energy by about 0.04 eV on average (3 to 6% of the mean size), and by 0.2 eV at most. The lab check above isn't of these energies.", "sort": "an added atom", "distance_from_the_boundary's_plane_A": 0.84, "segregation_energy_eV": {"r²SCAN": -3.07, "PBEsol": -3.21, "RPBE": -3.01}}, "by_coverage": [{"guests_per_nm2": 1.22, "guests'_spacing_along_their_rows_and_between_those_A": [9.1, 9.1], "doubts": ["Some of these results are doubtful; see the notes after them."], "results": {"r²SCAN": {"specific_resistance_fOhm_m2": 9.0, "conductance_per_fOhm_m2": 0.05991, "perfect_crystal's_ballistic_conductance_per_fOhm_m2": 0.13, "percent_of_channels_reflected": 53.9, "program's_estimate_of_the_k_sum's_error_in_the_conductance_percent": 1.0}, "PBEsol": {"specific_resistance_fOhm_m2": 8.13, "conductance_per_fOhm_m2": 0.0664, "perfect_crystal's_ballistic_conductance_per_fOhm_m2": 0.144, "percent_of_channels_reflected": 54.0, "program's_estimate_of_the_k_sum's_error_in_the_conductance_percent": 1.0}, "LAK": {"specific_resistance_fOhm_m2": 9.98, "conductance_per_fOhm_m2": 0.0538, "perfect_crystal's_ballistic_conductance_per_fOhm_m2": 0.116, "percent_of_channels_reflected": 53.7, "program's_estimate_of_the_k_sum's_error_in_the_conductance_percent": 0.9}}, "clean_boundary's_specific_resistance_fOhm_m2": {"r²SCAN": 14.8, "PBEsol": 13.6, "LAK": 16.3}, "added_resistance_fOhm_m2": {"r²SCAN": -5.8, "PBEsol": -5.5, "LAK": -6.3}, "added_as_percent_of_the_clean": {"r²SCAN": -39, "PBEsol": -40, "LAK": -39}, "agreement": "All 3 methods with a value have it lower the resistance, by 39% to 40%.", "in_r²SCAN": {"guest's_neighbours_within_1.25_times_its_shortest_bonds_A": {"Si": [1.74], "Mo": [2.13]}, "widening_over_the_clean_boundary_A": 0.04, "grains'_slide_from_the_start_A": 0.02, "largest_change_in_a_distance_under_3.5_A_from_the_start_A": 0.01, "guest's_Bader_charge_e": -0.92}, "notes_on_the_results": {"doubts": ["In r²SCAN and PBEsol and LAK this cell or the clean one lacks the second, refined self-consistent run, so their difference is less sure.", "That matters more in this crystal. ", "In the transmission's longer slab r²SCAN leaves a force of 0.11 eV/Å on a relaxed atom.", "In r²SCAN, PBEsol and LAK: a crystal has few channels. "]}}], "the_boundary": {"about": "In r²SCAN, for the clean boundary in the periodic bicrystal. A bond joins unlike atoms within 3.28 Å. An atom is disturbed if its neighbours lie, as a root mean square, over a tenth of the shortest bond from their places in either grain.", "lattice_constants_A": [3.202, 3.202, 7.818], "energy_J_m2": 1.623, "excess_volume_A3_per_A2": 0.39, "repeat's_area_A2": 20.5, "the_boundary's_plane_is": "a mirror", "disturbed_atoms_per_nm2": 34.2, "net_bonds_missing_per_nm2": 9.8, "shortest_distances_A": {"bicrystal": {"Mo–Mo": 3.16, "Mo–Si": 2.44, "Si–Si": 2.26}, "bulk": {"Mo–Mo": 3.2, "Mo–Si": 2.6, "Si–Si": 2.58}}}, "structure_at_1.22_guests_per_nm2": {"guest's_place_among_the_atoms_between_counted_from_0": 59, "repeat_in_the_plane_A": [[9.056, 0.0, 0.0], [4.528, 9.0347, 0.0]], "lower_crystal": {"fills_the_heights_below_A": 3.789, "vectors_A": [[0.0, 4.5174, 0.0], [-4.528, 0.0, 0.0], [2.264, 1.1347, 1.9591]], "atoms_A": [["Mo", 7.923, 3.952, 6.071], ["Si", 7.923, 1.683, 7.385], ["Si", 7.923, -0.545, 8.675]]}, "atoms_between_A": [["Mo", 5.659, 2.815, 4.113], ["Mo", 10.187, 2.816, 4.116], ["Mo", 5.659, 7.333, 4.117], ["Mo", 10.187, 7.333, 4.115], ["Si", 7.923, 6.217, 4.753], ["Si", 3.395, 6.217, 4.753], ["Si", 3.394, 1.699, 4.75], ["Si", 7.924, 1.699, 4.75], ["Si", 5.659, 0.543, 5.419], ["Si", 1.131, 0.545, 5.421], ["Si", 5.659, 5.063, 5.416], ["Si", 10.187, 5.061, 5.421], ["Mo", 7.922, 3.952, 6.078], ["Mo", 3.395, 3.952, 6.078], ["Mo", 7.923, 8.464, 6.08], ["Mo", 12.45, 8.464, 6.08], ["Si", 10.187, 7.344, 6.709], ["Si", 5.659, 7.353, 6.72], ["Si", 5.659, 2.834, 6.695], ["Si", 10.187, 2.834, 6.717], ["Si", 3.39, 1.682, 7.392], ["Si", 7.927, 1.682, 7.392], ["Si", 7.921, 6.196, 7.397], ["Si", 3.397, 6.196, 7.397], ["Mo", 5.659, 0.555, 8.013], ["Mo", 1.131, 0.565, 8.015], ["Mo", 5.659, 5.083, 8.027], ["Mo", 10.187, 5.082, 8.029], ["Si", 7.921, 8.485, 8.685], ["Si", 12.453, 8.485, 8.685], ["Si", 3.39, 3.969, 8.693], ["Si", 7.928, 3.969, 8.693], ["Si", 5.659, 2.795, 9.26], ["Si", 10.187, 7.334, 9.359], ["Si", 10.187, 2.813, 9.366], ["Si", 5.659, 7.335, 9.393], ["Mo", 3.392, 1.704, 10.009], ["Mo", 7.926, 1.704, 10.009], ["Mo", 7.915, 6.211, 10.04], ["Mo", 3.403, 6.211, 10.04], ["Si", 1.131, 0.557, 10.549], ["Si", 10.187, 5.067, 10.553], ["Si", 5.659, 5.046, 10.554], ["Si", 5.659, 0.572, 10.559], ["Si", 7.898, 8.478, 11.346], ["Si", 12.475, 8.478, 11.346], ["Si", 7.888, 3.987, 11.389], ["Si", 3.429, 3.987, 11.389], ["Mo", 5.659, 2.743, 11.825], ["Mo", 10.187, 7.343, 11.886], ["Mo", 10.187, 2.824, 11.913], ["Mo", 5.659, 7.388, 11.929], ["Si", 3.335, 1.754, 12.723], ["Si", 7.982, 1.754, 12.723], ["Si", 3.263, 6.306, 12.754], ["Si", 8.054, 6.306, 12.754], ["Si", 5.659, 0.483, 12.982], ["Si", 10.187, 5.005, 12.986], ["Si", 1.131, 0.493, 12.993], ["F", 5.659, 5.74, 13.278], ["Si", 5.659, 2.915, 14.086], ["Mo", 12.457, 8.512, 14.121], ["Mo", 7.917, 8.512, 14.121], ["Mo", 3.305, 3.942, 14.186], ["Mo", 8.013, 3.942, 14.186], ["Si", 5.659, 5.151, 14.916], ["Si", 5.659, 0.455, 15.247], ["Si", 1.131, 0.461, 15.254], ["Si", 10.187, 4.997, 15.29], ["Si", 7.903, 6.263, 15.457], ["Si", 3.415, 6.263, 15.457], ["Si", 3.328, 1.729, 15.528], ["Si", 7.989, 1.729, 15.528], ["Mo", 5.659, 7.316, 16.317], ["Mo", 10.187, 7.317, 16.342], ["Mo", 10.187, 2.79, 16.35], ["Mo", 5.659, 2.78, 16.376], ["Si", 7.929, 8.439, 16.891], ["Si", 12.445, 8.439, 16.891], ["Si", 3.387, 3.939, 16.906], ["Si", 7.931, 3.939, 16.906], ["Si", 5.659, 5.06, 17.622], ["Si", 5.659, 0.545, 17.684], ["Si", 1.131, 0.531, 17.696], ["Si", 10.187, 5.055, 17.7], ["Mo", 7.919, 6.186, 18.219], ["Mo", 3.399, 6.186, 18.219], ["Mo", 3.4, 1.671, 18.235], ["Mo", 7.918, 1.671, 18.235], ["Si", 5.659, 7.294, 18.871], ["Si", 10.187, 7.307, 18.878], ["Si", 10.187, 2.785, 18.889], ["Si", 5.659, 2.778, 18.959], ["Si", 3.394, 3.94, 19.561], ["Si", 7.924, 3.94, 19.561], ["Si", 12.451, 8.452, 19.561], ["Si", 7.923, 8.452, 19.561], ["Mo", 5.659, 5.052, 20.209], ["Mo", 1.131, 0.532, 20.22], ["Mo", 10.187, 5.051, 20.223], ["Mo", 5.659, 0.531, 20.228], ["Si", 3.396, 6.167, 20.845], ["Si", 7.922, 6.167, 20.845], ["Si", 3.393, 1.649, 20.853], ["Si", 7.925, 1.649, 20.853], ["Si", 5.659, 7.319, 21.524], ["Si", 10.187, 7.316, 21.531], ["Si", 5.659, 2.803, 21.542], ["Si", 10.187, 2.803, 21.529], ["Mo", 3.395, 3.92, 22.167], ["Mo", 7.923, 3.92, 22.167], ["Mo", 7.922, 8.434, 22.164], ["Mo", 12.452, 8.434, 22.164], ["Si", 1.131, 0.513, 22.823], ["Si", 5.659, 0.513, 22.823], ["Si", 5.659, 5.033, 22.82], ["Si", 10.187, 5.032, 22.825], ["Si", 3.395, 6.186, 23.49], ["Si", 7.923, 6.186, 23.49], ["Si", 3.394, 1.668, 23.493], ["Si", 7.924, 1.668, 23.493], ["Mo", 10.187, 2.785, 24.128], ["Mo", 5.659, 2.785, 24.129], ["Mo", 5.659, 7.302, 24.126], ["Mo", 10.187, 7.303, 24.128]], "upper_crystal": {"fills_the_heights_above_A": 24.454, "vectors_A": [[0.0, -4.5174, 0.0], [4.528, 0.0, 0.0], [-2.264, -1.1347, 1.9591]], "atoms_A": [["Mo", 3.395, -2.844, 18.254], ["Si", 3.395, -0.576, 19.568], ["Si", 3.395, 1.653, 20.858]]}}, "run_times": ["r²SCAN relaxation between two leads, in our DFT code, 2 runs (53 to 213 atoms): 12 to 32 s each on one H200.", "r²SCAN relaxation of a bicrystal and its third vector, in our DFT code, 2 runs (168 to 169 atoms): 11 to 15 s each on one H200.", "transmission in our DFT code, with no result as it passed its time limit, 3 runs: 7,204 s each on one H200.", "r²SCAN transmission in our DFT code, in which at least one calculation stopped for want of memory: 246 s on 32 vCPUs (AMD EPYC).", "r²SCAN transmission in our DFT code, 2 runs (107 to 429 atoms): 148 to 1,889 s each on one H200.", "PBEsol transmission in our DFT code, in which at least one calculation stopped for want of memory: 963 s on 32 vCPUs (AMD EPYC).", "PBEsol transmission in our DFT code, 2 runs (107 to 429 atoms): 113 to 1,480 s each on one H200.", "LAK transmission in our DFT code, in which at least one calculation stopped for want of memory: 239 s on 32 vCPUs (AMD EPYC).", "LAK transmission in our DFT code, 2 runs (107 to 429 atoms): 167 to 1,809 s each on one H200."]}